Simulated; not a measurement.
{"formula": "CdS", "space_group": "Fm-3m", "property": "lattice thermal conductivity", "of": {"temperature_K": 600}, "method": {"name": "the phonons' Boltzmann equation with three-phonon, four-phonon and isotope scattering, and wave-like tunnelling between branches, on forces from r²SCAN", "program": "The DFT code, phono3py 4.13 and FourPhonon 1.3, with our own scripts for the force constants", "known_error": "In our tests near 300 K, some in PBEsol, crystals that were too anharmonic for this method or had imaginary modes came out at 0.3 to 4 times the measured value."}, "notes": ["Wavevectors q are in the reciprocal axes of the conventional cell.", "The remaining notes are on the crystal's structure and ground state.", "A real form can lie above another if it is made at high pressure or temperature. DFT can also misrank two forms, as r²SCAN puts rutile above anatase, and hcp Co above bcc."], "caution": "Some of these results are doubtful; see the notes after them.", "values": {"conductivity_W_per_m_K": null}, "structure": {"cell": {"a": 5.453}, "sites": [["Cd", "4a", 0, 0, 0], ["S", "4b", 0.5, 0.5, 0.5]], "relaxed_in": "r²SCAN", "starting_structure": "a calculated one from the Materials Project"}, "ground_state": {"method": "r²SCAN", "program": "dft", "energy_above_hull_meV_per_atom": 80, "magnetic_order": "none"}, "notes_on_the_results": {"notes": ["The conductivity isn't settled, since in displacements as large as thermal motion's at 600 K the cubic forces are 35.3% of the harmonic ones, and we trust force constants of the lattice at rest only up to 30%. The fitted force constants give no imaginary phonon.", "Its phonons' widths are on average 26.5% of their frequencies, counting none as over 100%, where we trust this perturbation theory only up to 8%. The solution itself came to 1.16 W/(m K), as a mean over directions. That and the figures below may be far off, and count as no values. In our tests, crystals that were too anharmonic mostly came out at 0.4 to 0.9 times their measured conductivities, but CuI at 4 times. The force constants were fitted to the forces in 72 randomly displaced supercells, with Born charges found by perturbation theory with r²SCAN.", "The heat capacity is 2.02 MJ/(m³ K). In displacements as large as classical thermal motion's, the cubic forces are 35% of the harmonic ones. The strongest bonds set that figure, which says little of a loosely held atom. Over all the modes, most of which carry little heat, the phonons' widths are on average 26.5% of their frequencies. Four-phonon collisions make 20% of the scattering of those that carry the heat.", "Half of the heat is carried by phonons below 69 cm⁻¹, and nine tenths below 168, in a spectrum that reaches 277. Half is carried by free paths of over 1.4 nm, in modes that hold 6.3% of the heat capacity. Half is carried by phonons that are faster than 2.4 km/s, and half by those that live longer than 0.79 ps. These medians follow whichever modes still carry the heat, so more scattering can raise them.", "By frequency, in steps of 20 cm⁻¹ from zero, the shares of the heat are 10, 20, 13, 15, 8, 10, 6, 6, 5 and 3%, with 4% above 200. By branch, counted from the lowest at each wavevector, they are 27, 19, 30, 12, 10 and 1%.", "These are the 8 modes with the largest shares of the heat on this mesh of 9,261 wavevectors, each with its number of equivalent wavevectors, its frequency, speed and lifetime, and their joint share: branch 1 at q = (2/21, 0, 0), ×6, 14 cm⁻¹, 2.4 km/s, 52 ps, 3.7%; branch 2 at q = (2/21, 0, 0), ×6, 14 cm⁻¹, 2.4 km/s, 52 ps, 3.7%; branch 3 at q = (1/21, 1/21, 1/21), ×8, 24 cm⁻¹, 4.7 km/s, 8.4 ps, 3.5%; branch 1 at q = (2/21, 2/21, 0), ×12, 20 cm⁻¹, 2.3 km/s, 27 ps, 3.1%; branch 1 at q = (1/7, 1/21, 1/21), ×24, 23 cm⁻¹, 2.2 km/s, 9.3 ps, 1.7%; branch 1 at q = (4/21, 2/21, 0), ×24, 30 cm⁻¹, 2.0 km/s, 10 ps, 1.4%; branch 3 at q = (2/21, 2/21, 0), ×12, 39 cm⁻¹, 4.5 km/s, 3.1 ps, 1.4%; branch 3 at q = (1/7, 1/21, 1/21), ×24, 45 cm⁻¹, 4.4 km/s, 1.4 ps, 1.1%. The modes nearest Γ also stand for the longer waves that the mesh misses, so their shares, and those of the lowest frequencies, depend on the mesh. The four-phonon rates are sampled at random, so the lifetime and share of a mode that is scattered mostly that way can be far off.", "It would be 21% higher without four-phonon scattering, the same with one isotope of each element, and the same by relaxation times. Tunnelling between modes gives 25% of it, or 0.29 W/(m K), which is left out of the shares of the heat above. Our own correction for the longest sound waves, which phono3py's mesh samples poorly, gives 5% of the conductivity. In grains of 100 nm, whose walls scatter every phonon, it is 1.07 W/(m K), or 92% as much. Of the heat in those grains, tunnelling aside, half is carried below 76 cm⁻¹ and nine tenths below 172, and the lowest three branches carry 73%. Tunnelling isn't calculated again for the mean values without four-phonon scattering, with one isotope of each element and in grains, but is held at 0.29 W/(m K).", "By the fitted force constants, the lowest optical mode at Γ is 140 cm⁻¹, with 78% of its kinetic energy on S and 22% on Cd; and the lowest mode of the waves that double the cell, at X, is 59 cm⁻¹, moving the atoms mostly across the wavevector, with 92% of its kinetic energy on Cd.", "At 600 K its phonons are strongly damped. Heat then also shifts their frequencies, which is left out, and can change the value by a third or more.", "A separate calculation of its harmonic spectrum, by frozen waves, found no imaginary mode at its own wavevectors.", "The remaining notes are on the crystal's structure and ground state.", "The crystal lies 80 meV per atom above another structure of this formula, a measured one (COD 1011054) in space group P6_3mc.", "At its size, the gap in r²SCAN is typically 20 to 40% too narrow, by our tests, and can be under half the real one."]}, "run_times": {"this_property": ["Drawing of randomly displaced supercells: 1 s on 4 vCPUs (AMD EPYC).", "r²SCAN single point, 70 runs: from 10 s (18 atoms, 12 k-points) to 31 s (28 atoms, 18 k-points) on 4 vCPUs (AMD EPYC), summing to 20 min.", "r²SCAN single point, 6 runs: from 13 s (32 atoms, 15 k-points) to 19 s (30 atoms, 3×3×3 k-mesh) on 16 vCPUs (AMD EPYC), summing to 94 s.", "r²SCAN DFPT permittivity and Born charges with their ground state (2 atoms, 7×7×7 k-mesh, further k-points of its own for the field's response): 9 s on 4 vCPUs (AMD EPYC).", "phono3py and FourPhonon, phonon Boltzmann transport with three-phonon scattering and randomly sampled four-phonon processes, after a fit of force constants to given forces (2 atoms, 9,261 three-phonon q-points): 2.1 min on 16 vCPUs (AMD EPYC).", "Together these used 2.3 vCPU-hours."]}}